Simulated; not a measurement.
{"formula": "HfZr4O", "space_group": "C2/c", "property": "orbital make-up of the electronic states", "method": {"name": "r²SCAN, with Löwdin's projections of the states", "program": "our DFT code", "known_error": "In our tests on 61 crystals, our DFT code and VASP agreed within 0.05 eV on a centre and 1 point on a share nine times in ten, but another choice of orbitals often changes a share by 10 to 60% of itself, and typically moves a centre by 0.1 eV, or by 0.3 for an early metal's d and 0.7 for a metal's p."}, "notes": ["Our DFT code projects the states on free atoms' orbitals, made orthogonal by Löwdin's method, and our own script averages over energy, so counts and shares are approximate.", "A shell's centre is the mean energy of the middle 80% of its filled states, over all its element's atoms, and its marks are the means around their 10% and 90% points. Its count includes its share of the bonds, so a formally empty shell has one too.", "What a shell has below the lowest energy that is counted, as in the 2s bands of N, O and F, is left out, so its count can be short.", "Energies are from the Fermi level, and states are counted down to −12 eV. A shell may have gaps between its marks, so its centre is a mean and needn't be a level. Weight in a distant band can pull a mark far out, and the centre too.", "Densities of states are of both spins, and are converged to about 5%, except beside narrow peaks and in dips. Those at the Fermi level are averaged over about 0.1 eV, so beside a steep edge they take in its tail.", "The rest of the states lies in shells that aren't named, such as most elements' outer s, or in no orbital, as between the atoms. Most metals' empty p shells aren't projected on, so their neighbours' counts and shares take in part of that weight.", "These states are calculated without spin–orbit coupling, which would split Hf 5d."], "structure": {"cell": {"a": 14.233, "b": 5.654, "c": 6.08, "beta": 104.61}, "sites": [["Hf", "4e", 0, 0.0855, 0.25], ["Zr", "8f", 0.0995, 0.4111, 0.9483], ["Zr", "8f", 0.2021, 0.0786, 0.6532], ["O", "4c", 0.25, 0.25, 0]], "relaxed_in": "r²SCAN", "starting_structure": "a calculated one from the Alexandria database"}, "values": {"filled_shells": {"Hf 5d": {"electrons_per_atom": 3.0, "centre_eV": -1.47, "lower_mark_eV": -2.6, "upper_mark_eV": -0.4}, "Zr 4d": {"electrons_per_atom": 3.0, "centre_eV": -1.6, "lower_mark_eV": -4.8, "upper_mark_eV": -0.4}, "O 2p": {"electrons_per_atom": 4.8, "centre_eV": -7.09, "lower_mark_eV": -7.6, "upper_mark_eV": -5.7}}, "states_at_the_fermi_level_per_eV_per_atom": 0.49, "mean_states_per_eV_per_atom_in_ranges_from_the_fermi_level": {"−1.5 to 0 eV": 0.93, "−0.3 to 0 eV": 0.58, "0 to 0.3 eV": 0.64, "0 to 1.5 eV": 0.98}, "shares_at_the_fermi_level_percent": {"Zr 4d": 71, "Hf 5d": 18, "O 2p": 1, "the rest": 9}, "states_at_the_fermi_level_per_eV_per_atom_of_its_element": {"Hf 5d": 0.54, "Zr 4d": 0.52, "O 2p": 0.024}}, "ground_state": {"method": "r²SCAN", "program": "our DFT code", "energy_above_hull_meV_per_atom": 24, "magnetic_order": "none"}, "notes_on_the_results": {"notes": ["Within 1.5 eV of the Fermi level the density of states, per eV and atom and averaged over about 0.1 eV, is highest (1.26) at +1.05 eV. Within 1.5 eV of the Fermi level it is lowest (0.49) at the Fermi level."]}, "run_times": {"this_property": ["Our DFT code, r²SCAN single point with density of states (12 atoms, 294 k-points, 1,859-point k-mesh for the density of states): 77 s on 16 vCPUs (AMD EPYC)."]}}